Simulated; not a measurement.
{"formula": "Ag2Ru2O7", "space_group": "C2/m", "property": "relaxed structure and formation energy", "method": {"name": "r²SCAN", "program": "dft", "known_error": "On oxides and halides in our tests, it missed measured formation enthalpies by 0.07 eV per atom and volumes by 1% on average. Its competing phases and elements may have used any of our builds. Put on one zero, their energies agreed within 0.13 meV per atom in nine of ten, but about one magnetic run in fifty ended in another state."}, "notes": ["A learned potential took the relaxation's first steps, and DFT finished it. No distortion of lower symmetry was looked for, except any that an order of spins or orbitals brings, so the crystal may be unstable against one.", "The hull is built from a list of measured and predicted phases of these elements, in the same method. Most of those were relaxed by a learned potential and then loosely by DFT, which in a few left the potential's cell as it was.", "In our tests the cohesive energies of 22 transition metals missed by 0.4 eV per atom on average, and a compound carries its elements' errors in proportion.", "A label such as O1 counts that element's sites, in the structure's order.", "The formation energy is relative to fcc Ag, hcp Ru and O₂ molecules.", "Its gap is called direct or indirect in the zone of the magnetic cell, which is twice as large as the crystal's primitive cell and folds its bands.", "The calculation leaves out spin–orbit coupling, which is strong on Ru, and can change or remove the moments, and with them the order and any gap.", "r²SCAN can choose the wrong magnetic order, or give one to a crystal that really has none."], "caution": "Some of these results are doubtful; see the notes after them.", "values": {"formation_energy_eV_per_atom": -0.696, "energy_above_hull_meV_per_atom": 40, "cohesive_energy_eV_per_atom": 4.17, "band_gap_eV": 0.38, "gap_is_direct": false, "least_direct_gap_eV": 0.42, "density_g_per_cm3": 5.21, "volume_Å3_per_atom": 15.36, "magnetic_order": "antiferromagnetic", "kind_of_order_is_decided_in_this_method": true, "net_moment_μB_per_formula_unit": 0.0, "dimensions_of_bonding": 3, "is_polar": false, "nearest_neighbours_Å": {"Ru–O": 1.76, "Ag–O": 2.3}, "neighbours": {"Ag": "6 O (4 at 2.30 and 2 at 2.50 Å)", "Ru": "5 O (4 at 1.76 to 1.85 and 1 at 2.11 Å) [RuO₅ trigonal bipyramid]", "O1": "2 Ru at 1.85 Å (180° apart)", "O2": "2 Ru at 1.84 and 2.11 Å (104° apart) and 2 Ag at 2.50 Å", "O3": "1 Ru at 1.76 Å and 2 Ag at 2.30 Å"}, "shortest_distances_of_other_pairs_Å": {"Ru–Ru": 3.11, "Ag–Ru": 3.39, "Ag–Ag": 3.39}, "lowest_mixture_of_other_formulas": [{"formula": "AgRuO3", "space_group": "R-3c", "share_of_atoms": 0.909, "formation_energy_eV_per_atom": -0.802, "structure_is_from": "our own calculations"}, {"formula": "O2", "space_group": "C2/m", "share_of_atoms": 0.091, "formation_energy_eV_per_atom": -0.028, "structure_is_from": "the Materials Project"}], "energy_above_that_mixture_meV_per_atom": 35}, "structure": {"cell": {"a": 6.342, "b": 9.671, "c": 5.59, "beta": 99.81}, "sites": [["Ag", "4g", 0, 0.3124, 0], ["Ru", "4i", 0.2581, 0, 0.3872], ["O", "2c", 0, 0, 0.5], ["O", "4i", 0.4268, 0, 0.6894], ["O", "8j", 0.2261, 0.1532, 0.2147]], "relaxed_in": "r²SCAN", "before_relaxation": {"source": "a calculated one from the Alexandria database", "space_group": "C2/m", "cell": {"a": 6.418, "b": 9.886, "c": 5.604, "beta": 99.42}, "sites": [["Ag", "4g", 0, 0.3115, 0], ["Ru", "4i", 0.2567, 0, 0.3855], ["O", "2c", 0, 0, 0.5], ["O", "4i", 0.4259, 0, 0.6897], ["O", "8j", 0.2298, 0.1534, 0.2116]]}}, "notes_on_the_results": {"notes": ["Through its 6 O, Ag shares edges with 3 Ag and 2 Ru, and corners with 4 Ru. Through its 5 O, Ru shares edges with 2 Ag and 1 Ru, and corners with 4 Ag and 1 Ru (Ru–O–Ru 180°).", "The crystal lies 40 meV per atom above another structure of this formula, one built by analogy with a form of Ag₂Ir₂O₇, in space group Fd-3m. That structure has a formation energy of −0.737 eV per atom and 11.7 Å³ per atom, and is listed with 22 atoms in its primitive cell. On its own mesh of k-points, that structure's gap is zero in r²SCAN (a full calculation may find another magnetic order, and a gap that differs by about 1 eV).", "The relaxed crystal is itself among the listed phases, one from Alexandria.", "Without a U, the gap in r²SCAN of a compound with moments on an open d shell can be several times too narrow."]}, "run_times": {"relaxation_and_ground_state": ["The learned potential PET-MAD, first guess at the structure, which DFT may not use (11 atoms): 13 s on 4 vCPUs (AMD EPYC).", "r²SCAN single point, 2 runs (11 atoms): 10 s (180 k-points, light settings) and 20 s (64 k-points, spin-polarised) on 4 vCPUs (AMD EPYC).", "r²SCAN single point, 15 runs (spin-polarised): from 6 s (11 atoms, 180 k-points, light settings) to 27 s (11 atoms, 540 k-points) on 16 vCPUs (AMD EPYC), summing to 3.3 min.", "r²SCAN relaxation, 2 runs (spin-polarised): 28 s (11 atoms, 240 k-points, 7 steps) and 28 s (22 atoms, 60 k-points, 6 steps) on 16 vCPUs (AMD EPYC).", "r²SCAN single point (11 atoms, 60 k-points, spin-polarised): 15 s on 4 vCPUs (AMD EPYC).", "r²SCAN single point (11 atoms, 576 k-points, spin-polarised): 20 s on 16 vCPUs (AMD EPYC).", "r²SCAN relaxation (11 atoms, 240 k-points, spin-polarised, 7 steps): 25 s on 16 vCPUs (AMD EPYC).", "r²SCAN single point with band energies, 3 runs (22 atoms, 120 k-points, spin-polarised): from 16 s (bands at 22 k-points) to 35 s (bands at 124 k-points) on 16 vCPUs (AMD EPYC), summing to 71 s.", "Together these used 1.7 vCPU-hours."]}}